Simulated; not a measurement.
{"formula": "CaTe2O5", "space_group": "P2_1/c", "property": "relaxed structure and formation energy", "method": {"name": "r²SCAN", "program": "our DFT code", "known_error": "On oxides and halides in our tests, it missed measured formation enthalpies by 0.07 eV per atom and volumes by 1% on average. Its competing phases and elements may have used any of our builds. Put on one zero, their energies agreed within 0.13 meV per atom in nine of ten, but about one magnetic run in fifty ended in another state."}, "notes": ["A learned potential took the relaxation's first steps, and DFT finished it. No distortion of lower symmetry was looked for, except any that an order of spins or orbitals brings, so the crystal may be unstable against one.", "The values with spin–orbit coupling rest on a further run, with no atom moved. All the others leave it out. In our tests on six compounds, our DFT code and VASP differed by 0.01 eV per atom on average in the coupling's effect on the formation energy.", "The hull is built from a list of measured and predicted phases of these elements, in the same method. Most of those were relaxed by a learned potential and then loosely by DFT, which in a few left the potential's cell as it was.", "A label such as Te1 counts that element's sites, in the structure's order.", "The formation energy is relative to fcc Ca, trigonal Te and O₂ molecules.", "Our list of phases has no other structure of this formula, so none was compared.", "The gap in r²SCAN is typically 20 to 30% too narrow, by our tests."], "values": {"formation_energy_eV_per_atom": -1.757, "energy_above_hull_meV_per_atom": 0, "cohesive_energy_eV_per_atom": 4.36, "band_gap_eV": 3.89, "gap_is_direct": false, "least_direct_gap_eV": 3.97, "density_g_per_cm3": 4.56, "volume_Å3_per_atom": 17.09, "magnetic_order": "none", "formation_energy_with_spin_orbit_eV_per_atom": -1.744, "band_gap_with_spin_orbit_eV": 3.88, "least_direct_gap_with_spin_orbit_eV": 3.95, "dimensions_of_bonding": 3, "is_polar": false, "nearest_neighbours_Å": {"Te–O": 1.85, "Ca–O": 2.3}, "neighbours": {"Ca": "7 O at 2.30 to 2.73 Å", "Te1": "4 O (3 at 1.85 to 2.00 and 1 at 2.39 Å)", "Te2": "4 O at 1.87 to 2.18 Å", "O1 and O2": "1 Te at 1.85 to 1.87 Å and 2 Ca at 2.30 to 2.35 Å", "O3": "2 Te at 1.87 and 2.39 Å and 2 Ca at 2.55 and 2.73 Å", "O4": "2 Te at 2.00 and 2.02 Å (124° apart) and 1 Ca at 2.47 Å", "O5": "2 Te at 1.91 and 2.18 Å (104° apart)"}, "shortest_distances_of_other_pairs_Å": {"Ca–Ca": 3.74}, "lowest_mixture_of_other_formulas": [{"formula": "Ca2Te3O8", "space_group": "Cmcm", "share_of_atoms": 0.812, "formation_energy_eV_per_atom": -1.901, "structure_is_by_analogy": true}, {"formula": "TeO2", "space_group": "P4_32_12", "share_of_atoms": 0.188, "formation_energy_eV_per_atom": -1.056, "structure_is_from": "the Materials Project"}], "energy_above_that_mixture_meV_per_atom": -15}, "measured": ["Measured at an unlisted temperature: a = 9.382 Å, b = 5.709 Å, c = 11.132 Å and β = 115.11° (Weil and Stöger, Acta Crystallographica C, 2008; COD 2016767). The relaxed volume is 1.3% larger. In the measured cell, the relaxed fractional coordinates put every atom within 0.06 Å of its measured place.", "Measured: volume 16.87 Å³/atom (293 K, diffraction)."], "structure": {"cell": {"a": 9.469, "b": 5.735, "c": 11.093, "beta": 114.76}, "sites": [["Ca", "4e", 0.0221, 0.2012, 0.1396], ["Te", "4e", 0.2612, 0.6809, 0.2215], ["Te", "4e", 0.3492, 0.143, 0.4901], ["O", "4e", 0.1171, 0.6428, 0.5866], ["O", "4e", 0.1391, 0.511, 0.2855], ["O", "4e", 0.2043, 0.522, 0.8453], ["O", "4e", 0.2253, 0.0883, 0.5977], ["O", "4e", 0.4779, 0.6066, 0.0909]], "relaxed_in": "r²SCAN", "before_relaxation": {"source": "a measured one from the Crystallography Open Database", "space_group": "P2_1/c", "cell": {"a": 9.382, "b": 5.709, "c": 11.132, "beta": 115.11}, "sites": [["Ca", "4e", 0.0191, 0.2031, 0.139], ["Te", "4e", 0.264, 0.678, 0.2205], ["Te", "4e", 0.3491, 0.1447, 0.4904], ["O", "4e", 0.1183, 0.6442, 0.5884], ["O", "4e", 0.1455, 0.5105, 0.2882], ["O", "4e", 0.203, 0.5176, 0.8467], ["O", "4e", 0.2264, 0.0903, 0.5982], ["O", "4e", 0.4774, 0.6062, 0.0903]]}}, "notes_on_the_results": {"notes": ["Its formula gives only the ratio of its atoms. Judged by their distances, some form Te4O10 groups.", "Through its 7 O, Ca shares edges with 3 Ca and 3 Te, and corners with 4 Te. Through its 4 O, Te1 shares edges with 3 Ca, and corners with 1 Ca and 2 Te (Te–O–Te 124 to 126°). Through its 4 O, Te2 shares an edge with 1 Te, and corners with 3 Ca and 2 Te (Te–O–Te 124 to 126°).", "The relaxed crystal is itself among the listed phases, one from the Materials Project, and the Materials Project or the COD lists a sample in its space group.", "No moments survive from a start with parallel spins.", "The band gap is indirect, from a point near k = (0.5, 0.24, 0) to Γ. The least direct gap lies at Γ. Here k is in the reciprocal axes of the conventional cell."]}, "run_times": {"relaxation_and_ground_state": ["The learned potential PET-MAD, first guess at the structure, which DFT may not use (32 atoms): 17 s on 4 vCPUs (AMD EPYC).", "Our DFT code, r²SCAN single point, 2 runs (32 atoms): 14 s (80 k-points) and 27 s (16 k-points, spin-polarised) on 16 vCPUs.", "Our DFT code, r²SCAN single point (32 atoms, 12 k-points): 12 s on 4 vCPUs (Intel Xeon).", "Our DFT code, r²SCAN relaxation (32 atoms, 16 k-points, 8 steps): 57 s on 16 vCPUs (AMD EPYC).", "Our DFT code, r²SCAN single point with band energies, 3 runs (32 atoms, 16 k-points): from 11 s (bands at 15 k-points) to 23 s (bands at 56 k-points) on 16 vCPUs (AMD EPYC), summing to 46 s.", "Our DFT code, r²SCAN+SOC single point with band energies (32 atoms, 12 k-points, bands at 14 k-points): 31 s on 16 vCPUs (AMD EPYC).", "Together these used 49 vCPU-minutes."]}}